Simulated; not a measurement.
{"formula": "Tl2BaMo2O8", "space_group": "R-3m", "property": "lattice thermal conductivity", "of": {"temperature_K": 300}, "method": {"name": "harmonic phonons by finite displacements in r²SCAN", "program": "Our DFT code for the forces and phonopy 4.13 for the interpolation, with our own scripts for the force constants and sums", "known_error": "In our tests of r²SCAN, 11 of 136 crystals with a measured structure had an imaginary mode, and in 7 crystals whose lowest mode was at 20i to 73i cm⁻¹, VASP's lay within 9 cm⁻¹ of it."}, "notes": ["Wavevectors q are in the reciprocal axes of the conventional cell.", "The vibrations are calculated without spin–orbit coupling, which can shift them with such heavy atoms.", "The remaining notes are on the crystal's structure and ground state.", "In a wide-gap oxide of Ti, V, Nb, Ta, Mo or W, the gap in r²SCAN is typically 0 to 15% below the measured edge of absorption, by our tests."], "caution": "Some of these results are doubtful; see the notes after them.", "values": {"conductivity_W_per_m_K": null}, "structure": {"cell": {"a": 6.061, "c": 22.039}, "sites": [["Tl", "6c", 0, 0, 0.1944], ["Ba", "3a", 0, 0, 0], ["Mo", "6c", 0, 0, 0.4018], ["O", "6c", 0, 0, 0.322], ["O", "18h", 0.1602, 0.8398, 0.5727]], "relaxed_in": "r²SCAN", "starting_structure": "a calculated one from the Materials Cloud three-dimensional crystals database, as copied in the data set Massive Atomic Diversity"}, "ground_state": {"method": "r²SCAN", "program": "our DFT code", "energy_above_hull_meV_per_atom": 12, "magnetic_order": "none"}, "notes_on_the_results": {"notes": ["No conductivity was calculated, since the Boltzmann equation needs every phonon to be real.", "There are imaginary modes at 4 of the 4 wavevectors that were calculated. The lowest calculated mode is 56i cm⁻¹ at q = (0, 0, 3/2). It has 57% of its kinetic energy on O and 43% on Ba, and moves the atoms mostly perpendicular to c. O moves furthest. So the crystal would distort at 0 K, unless zero-point motion prevents it. Heat can make such a structure stable, which harmonic phonons can't show."]}, "run_times": {"this_property": ["Our DFT code, r²SCAN single point, 13 runs (13 atoms, 4×4×4 k-mesh): 10 to 22 s each on 4 vCPUs (AMD EPYC), summing to 4.1 min.", "Our DFT code, r²SCAN single point, 32 runs (26 atoms, 32 k-points): 10 to 26 s each on 16 vCPUs, summing to 7.6 min.", "Our DFT code, r²SCAN DFPT permittivity and Born charges with their ground state (13 atoms, 49 k-points, further k-points of its own for the field's response): 10 s on 16 vCPUs (AMD EPYC).", "phonopy, phonon spectrum and thermal properties from given force constants (13 atoms): 7 s on 4 vCPUs (Intel Xeon).", "phonopy, phonon density of states from given force constants (13 atoms): 3 s on 4 vCPUs (Intel Xeon).", "Together these used 2.3 vCPU-hours."]}}